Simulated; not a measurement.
{"formula": "Ni2InP", "space_group": "Pmmn", "property": "electric field gradients and quadrupole couplings", "method": {"name": "r²SCAN", "program": "our DFT code", "known_error": "In our tests on 74 crystals, 83 quadrupole couplings of various elements lay typically 10% from the measured ones, and within 25% four times in five, though small ones can be far off."}, "notes": ["The gradients are for atoms at rest. Vzz is the tensor's principal value of largest size. A coupling is the size of eQVzz/h, for the isotope's tabulated quadrupole moment Q (Stone, IAEA, INDC(NDS)-0833, 2021).", "Spin–orbit coupling is left out, which can move the gradients at and beside In. In our tests it moved some heavy elements' by next to nothing, and Bi's in Bi₂Se₃ by over half.", "The gradient at Ni is less sure than the known error says. In our repeats of gradients over 0.3 × 10²¹ V/m² that passed our other checks, our DFT code's and VASP's sizes differed by over a quarter at 17 of 48 sites of Ni and 12 of 44 of Ir, against 4% of all others."], "caution": "Some of these results are doubtful; see the notes after them.", "values": {"sites": {"Ni": {"Vzz_1e21_V_per_m2": -3.08, "asymmetry": 0.31, "isotope": "61Ni", "quadrupole_coupling_size_MHz": 12.1, "highest_NQR_line_MHz": 6.13}, "In": {"Vzz_1e21_V_per_m2": 2.71, "asymmetry": 0.69, "Vzz_axis": "along b", "isotope": "115In", "quadrupole_coupling_size_MHz": 50.6, "highest_NQR_line_MHz": 8.1}, "P": {"Vzz_1e21_V_per_m2": 2.96, "asymmetry": 0.1}}}, "structure": {"origin_choice": 2, "cell": {"a": 3.538, "b": 5.306, "c": 6.138}, "sites": [["Ni", "4e", 0.25, 0.0103, 0.1801], ["In", "2a", 0.25, 0.25, 0.5753], ["P", "2b", 0.25, 0.75, 0.9006]], "relaxed_in": "r²SCAN", "starting_structure": "a calculated one from the Open Quantum Materials Database"}, "ground_state": {"method": "r²SCAN", "program": "our DFT code", "energy_above_hull_meV_per_atom": 0, "magnetic_order": "none"}, "notes_on_the_results": {"notes": ["By Löwdin's projections, In's p orbital along the axis of Vzz holds 0.69 electrons, and the two across it 0.72 each on average. These counts move charge from anions to cations, so they compare only between sites with like neighbours, and to about 0.03 electron. In our tests an imbalance of under 0.2 electron followed the gradient poorly.", "At Ni and P, a coarser mesh of k-points may change the gradient by up to a quarter, or by 0.04 × 10²¹ V/m² where it is small."]}, "run_times": {"this_property": ["Our DFT code, r²SCAN single point with electric field gradients, 2 runs (8 atoms): 14 s (1,512 k-points) and 22 s (3,366 k-points) on 16 vCPUs (AMD EPYC).", "Our DFT code, r²SCAN single point (8 atoms, 756 k-points): 29 s on 4 vCPUs (AMD EPYC).", "Together these used 12 vCPU-minutes."]}}